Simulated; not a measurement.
{"formula": "Cd2SnO4", "space_group": "Pbam", "property": "the band gap in LAK, TASK, mTASK or HLE17, semilocal stand-ins for a hybrid", "method": {"name": "a meta-GGA made for gaps, starting from the crystal as relaxed in r²SCAN", "program": "VASP 6.6.1", "settings": {"functional": "TASK"}, "run_in": "TASK", "in_general": "Each meta-GGA is self-consistent on the ground state's structure and magnetic order, without spin–orbit coupling. Against measured gaps, our mean signed errors for s–p semiconductors and for insulators over 4.5 eV were: TASK +0.1 and −0.5 eV, mTASK +0.4 and +0.5, LAK −0.2 and −2.4, HLE17 −0.3 and −1.7, and r²SCAN −0.6 and −2.5. All were low for oxides with empty d shells, and TASK averaged −0.7 in oxides and fluorides. VASP gives the levels, and our own scripts find the band edges. Any check in GPAW calls Libxc through a wrapper of our own for LAK and HLE17, and makes some of its PAW files afresh."}, "values": {"band_gap_in_TASK_in_eV": 2.02, "excess_of_the_least_direct_gap_over_the_band_gap_in_TASK_in_eV": 0.01}, "structure": {"cell": {"a": 5.586, "b": 9.935, "c": 3.2}, "sites": [["Cd", "4g", 0.06, 0.3233, 0], ["Sn", "2b", 0, 0, 0.5], ["O", "4g", 0.2343, 0.0408, 0], ["O", "4h", 0.1361, 0.8082, 0.5]], "relaxed_in": "r²SCAN", "starting_structure": "a measured one from the Crystallography Open Database"}, "notes_on_the_results": {"notes": ["Band gap in TASK, by VASP, on the structure that r²SCAN gave: 2.02 eV, indirect, from the zone-boundary point k = (0, 0, 0.5) to Γ. The least direct gap is 2.03 eV, at Γ. Here k is in the reciprocal axes of the conventional cell.", "Band gap in r²SCAN itself, by our DFT code in the ground state: 1.13 eV, indirect, from the zone-boundary point k = (0, 0, 0.5) to Γ."]}, "run_times": {"this_calculation": ["VASP, TASK ground state and band-edge search (14 atoms, 60 k-points): 4.5 min on 16 vCPUs (AMD EPYC)."]}}